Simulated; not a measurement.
{"formula": "FeGa3", "space_group": "P4_2/mnm", "property": "quasiparticle band gap", "method": {"name": "G₀W₀ from r²SCAN with the DFT code's correction for the incomplete basis, without phonons or spin–orbit coupling, but for the values that name the coupling", "program": "The DFT code, with the basis correction from", "known_error": "In our tests on 9 compounds of Fe, Co or Ni, G₀W₀ from r²SCAN with the basis correction and the self-energy's diagonal alone missed 9 measured band gaps by 0.3 eV on average (by 35% in the median) and by 0.4 at worst, and was too wide in 8 and too narrow in 1. Spin–orbit coupling was included in 7 of those tests."}, "notes": ["If the gap lies between d levels of Fe, it is among the least sure in GW, and can change by over 0.5 eV with the functional that GW starts from.", "For the gap with spin–orbit coupling, each band edge is moved as the coupling moves it in r²SCAN.", "Coordinates of k are in the reciprocal axes of the conventional cell."], "structure": {"cell": {"a": 6.185, "c": 6.495}, "sites": [["Fe", "4f", 0.157, 0.157, 0], ["Ga", "4c", 0, 0.5, 0], ["Ga", "8j", 0.3447, 0.3447, 0.2637]], "relaxed_in": "r²SCAN", "starting_structure": "a measured one from the Crystallography Open Database"}, "values": {"band_gap_eV": 0.65, "gap_type": "indirect", "valence_top_at": "A", "conduction_bottom_at": "near k = (0, 0, 0.45)", "least_direct_gap_eV": 0.84, "least_direct_gap_at": "near k = (0, 0, 0.39)", "numerical_error_eV": 0.28, "quasiparticle_weight_at_valence_top": 0.71, "quasiparticle_weight_at_conduction_bottom": 0.72, "gap_between_the_same_states_in_r²SCAN_eV": 0.63, "gap_between_the_same_states_with_bare_exchange_eV": 5.4, "band_gap_with_spin_orbit_eV": 0.65, "least_direct_gap_with_spin_orbit_eV": 0.84}, "ground_state": {"method": "r²SCAN", "program": "dft", "energy_above_hull_meV_per_atom": 0, "band_gap_eV": 0.61, "magnetic_order": "none"}, "notes_on_the_results": {"notes": ["On 54 k-points, with the screening and the empty bands cut off at 100 eV, G₀W₀'s gap is an unconverged 0.55 eV between the final edge states. Extrapolating the mesh, from 32 and 54 points, changes that by −0.01 eV. The DFT code's own correction for the incomplete basis, taken from two further runs on that finer mesh, one without it and one with it and with the program's own choice of bands and screening cutoff, changes it by +0.11 eV. An edge lies between the mesh's points, where the correction is interpolated. The numerical error is about ±0.28 eV, mostly from the basis. The basis's share of that error isn't measured for this crystal, but is taken as 40% of the correction, and at least 0.25 eV.", "The compact d levels of Fe converge very slowly with the basis in GW, so where they form a band edge, the gap rests on the DFT code's correction for that basis, and may be off by a few tenths of an eV.", "Spin–orbit coupling changes r²SCAN's gap by under 0.02 eV.", "As is usual, this G₀W₀ takes only the self-energy's diagonal, and linearises the quasiparticle equation. The weights Z are from the runs without the basis correction.", "The DFT code gives the quasiparticle levels and their correction for the basis, and our own scripts extrapolate them in k-points and interpolate them onto a denser mesh of k-points."]}, "run_times": {"this_property": ["G₀W₀@r²SCAN quasiparticle energies with their ground state, 2 runs (16 atoms, 674 bands, 100 eV screening cutoff): 21 s (32 k-points) and 46 s (54 k-points) on 16 vCPUs (AMD EPYC).", "r²SCAN single point with band energies, 2 runs (16 atoms, 5×5×5 k-mesh): 13 s (bands at 13 k-points) and 22 s (bands at 4 k-points) on 4 vCPUs (AMD EPYC).", "G₀W₀@r²SCAN quasiparticle energies without the basis correction, with their ground state (16 atoms, 54 k-points, 674 bands, 100 eV screening cutoff): 54 s on 16 vCPUs (Intel Xeon).", "G₀W₀@r²SCAN quasiparticle energies with the basis correction, with their ground state (16 atoms, 54 k-points, 470 bands, 100 eV screening cutoff): 51 s on 16 vCPUs (Intel Xeon).", "r²SCAN+SOC single point with band energies (16 atoms, 54 k-points, with a search for the band edges over many further k-points): 20 s on 16 vCPUs (AMD EPYC).", "Together these used 54 vCPU-minutes."]}}